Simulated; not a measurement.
{"formula": "KUO2S", "space_group": "P4mm", "property": "effective masses", "method": {"name": "r²SCAN without spin–orbit coupling or phonons, as the bare bands' conductivity masses, averaged over each edge's carriers at 300 K", "program": "The DFT code and BoltzTraP2 26.3.1"}, "notes": ["A carrier's mass is the harmonic mean over directions.", "The distance to the next band is the least at one k-point, among the states within 0.1 eV of the edge.", "The moments are held in their order, which a real crystal may have lost at 300 K. Another order, even of nearly the same energy, can halve or double a heavy mass.", "Values are capped at 50 mₑ. A heavier mass is only rough, and the interpolation's noise can make it far too light.", "In reality an actinide's 5f bands are much changed by spin–orbit coupling and by correlation, which are left out, so the figures for any edge that is made of them are only a rough guide.", "The remaining notes are on the crystal's structure and ground state.", "A partly filled 5f shell has several states in r²SCAN, and a calculation can end in one that is up to 0.1 eV per atom above the lowest, with another gap and another ranking of the magnetic orders.", "The ground state's moments on uranium are the spins alone, without the orbital moments that spin–orbit coupling brings. The real moments on uranium, and their order, may be quite different, or they may vanish.", "r²SCAN puts the filled 5f levels of uranium too high and the empty ones too low, so the real gap may be much wider than r²SCAN's, as it was by 1.5 to 2 eV in our tests of three dioxides.", "With spin–orbit coupling a gap in r²SCAN is usually too narrow, so it needn't be nearer the real one than the gap without.", "r²SCAN can choose the wrong magnetic order, or give one to a crystal that really has none."], "caution": "Some of these results are doubtful; see the notes after them.", "structure": {"cell": {"a": 4.259, "c": 5.401}, "sites": [["K", "1a", 0, 0, 0], ["U", "1b", 0.5, 0.5, 0.4247], ["O", "2c", 0.5, 0, 0.4053], ["S", "1b", 0.5, 0.5, 0.9191]], "relaxed_in": "r²SCAN", "starting_structure": "a calculated one from the Alexandria database"}, "values": {"electron_mass_mₑ": 5.8, "electron_masses_by_direction_mₑ": {"in the ab plane": 8.0, "along c": 3.7}, "electron_density_of_states_mass_mₑ": 8.3, "effective_density_of_conduction_states_at_300_K_per_cm3": 6.1e+20, "distance_to_the_next_conduction_band_of_its_spin_eV": 0.05, "hole_mass_mₑ": "over 50", "hole_masses_by_direction_mₑ": {"in the ab plane": "over 50", "along c": "over 50"}, "hole_density_of_states_mass_mₑ": 46, "effective_density_of_valence_states_at_300_K_per_cm3": 7.9e+21, "distance_to_the_next_valence_band_of_its_spin_eV": 0.68}, "ground_state": {"method": "r²SCAN", "program": "dft", "energy_above_hull_meV_per_atom": 38, "magnetic_order": "antiferromagnetic"}, "notes_on_the_results": {"notes": ["Holes: 720 mₑ in the ab plane and 3500 along c, with a harmonic mean of 980. Their density-of-states mass, with all bands and valleys, is 46.2 mₑ. At the edge's own wavevector, the next band of its spin lies 1.06 eV lower. Among the states within 0.1 eV of the edge, that vertical distance falls to about 0.68 eV.", "The gap of these bands, 1.38 eV, is well under HSE06's, 3.05, so their edges may be other states than the real ones, or have other shapes.", "The magnetic cell is twice as large as the crystal's primitive cell. That folds the bands, so the next band can be the same one, brought from another wavevector."], "on_the_method": {"known_error": "We have no test on magnets or on bands as narrow as its electrons' and holes', whose masses depend strongly on the functional, and whose real carriers often hop as small polarons."}}, "run_times": {"this_property": ["r²SCAN single point with band energies, 2 runs (10 atoms, 200 k-points, spin-polarised): 32 s (bands at 2 k-points) and 44 s (bands at 30 k-points) on 4 vCPUs (Intel Xeon).", "r²SCAN single point with band energies, 4 runs (10 atoms, 200 k-points, spin-polarised): from 22 s (bands at 97 k-points) to 62 s (bands at 320 k-points) on 16 vCPUs, summing to 2.4 min.", "BoltzTraP2, band interpolation and Boltzmann transport (10 atoms, 14 bands, 276 irreducible k-points): 6 s on 4 vCPUs (AMD EPYC).", "Together these used 43 vCPU-minutes."]}}